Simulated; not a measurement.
{"formula": "Sr2FeRuO6", "space_group": "C2/m", "property": "surface energy and band edges", "of": {"face": "(0 0 1)", "terminations": ["half a plane of Fe, with O at 0.93 Å beneath it as cut", "half a plane of Fe, with O at 0.97 Å beneath it as cut"]}, "method": {"name": "r²SCAN+U (U = 2.5 eV on Fe) on a slab, with HSE06 for the band edges that are marked so", "program": "dft", "known_error": "We haven't tested such a face's values against measurement."}, "notes": ["The slab was started in the crystal's magnetic order, and no other was tried at the face.", "The moments are sizes, for each element's outermost atoms, however deep those lie. Each is within a sphere whose radius is about 0.4 of its atom's shortest bond, so a change in that bond at the face changes the value by that alone.", "The cut leaves half of one plane on each side, and a face that ends in a whole plane can have very different values.", "The cut breaks 22.6 Sr–O (2.54 to 2.94 Å) and 11.3 Fe–O (1.98 to 2.02 Å) bonds per nm², for the two new faces together.", "The slab's two sides differ, so its energy and stress are their means, and any pair of numbers is in the order of the terminations.", "With a U, the d or f electrons at a face may have several states, and no other was sought.", "The slab is bare and stoichiometric. A learned potential (PET-OMat) chose its cut and starting positions, from which r²SCAN+U relaxed it, with its middle held. A reconstruction may have been missed.", "The remaining notes are on the crystal's structure and ground state.", "r²SCAN+U can choose the wrong magnetic order, or give one to a crystal that really has none."], "caution": "Some of these results are doubtful; see the notes after them.", "structure": {"cell": {"a": 9.604, "b": 5.537, "c": 5.577, "beta": 125.46}, "sites": [["Sr", "4i", 0.2498, 0, 0.7485], ["Fe", "2a", 0, 0, 0], ["Ru", "2d", 0, 0.5, 0.5], ["O", "4i", 0.2532, 0, 0.2094], ["O", "8j", 0.0226, 0.2526, 0.2765]], "relaxed_in": "r²SCAN+U (U = 2.5 eV on Fe)", "starting_structure": "a calculated one from the Alexandria database", "slab": {"atoms": 100, "thickness_A": 22.7, "surface_cell": {"a": 5.55, "b": 9.57, "gamma": 89.9}}}, "values": {"mean_surface_energy_J_per_m2": 1.47, "ionisation_energy_eV": null, "electron_affinity_eV": null, "mean_tensile_surface_stress_averaged_over_directions_N_per_m": -1.4, "outer_atoms_move_out_from_slab_middle_A": [{"Fe": -0.41}, {"Fe": -0.44}], "moment_within_spheres_of_topmost_atoms_μB": [{"Fe": 3.41, "Ru": 1.34}, {"Fe": 3.45, "Ru": 1.33}], "their_moment_within_spheres_in_the_crystal_μB": [{"Fe": 3.92, "Ru": 1.52}, {"Fe": 3.92, "Ru": 1.52}]}, "ground_state": {"method": "r²SCAN+U", "program": "dft", "energy_above_hull_meV_per_atom": 0, "magnetic_order": "antiferromagnetic"}, "notes_on_the_results": {"notes": ["Once relaxed, the slab seems to have an electric field inside, which tilts its levels from one face to the other. So its levels are unreliable, and aren't given as values.", "The slab has a gap of at most 0.3 eV. That may be because its faces have states of their own or charge passes between them, but also because its d or f electrons have filled other orbitals than in the crystal, so all its values are doubtful.", "The surface stress isn't converged with thickness: a thinner slab gives -1.2 N/m.", "The remaining notes are on the crystal's structure and ground state.", "In its magnetic order, a distortion strains the crystal by up to 0.2% and shifts atoms by up to 0.06 Å, which is averaged out in the structure that is given.", "The crystal has moments on Ru, which has no U, and in our tests on such compounds the gap in r²SCAN+U was typically a third of HSE06's.", "The ground state leaves out spin–orbit coupling, which is strong on Ru, and can change or remove the moments, and with them the order and any gap."]}, "run_times": {"this_property": ["The learned potential PET-OMat, first guess at the structure, which DFT may not use (20 atoms): 10 s on 4 vCPUs (AMD EPYC).", "The learned potential PET-OMat, screening and relaxations of candidate slabs, 4 runs: from 66 s (at most 96 atoms, 1 face) to 4.3 min (at most 200 atoms, 1 face) on 16 vCPUs, summing to 11 min.", "r²SCAN+U single point, 28 runs (spin-polarised): from 26 s (20 atoms, 72 k-points) to 50 min (100 atoms, 60 k-points, cell with vacuum) on 16 vCPUs, summing to 5.9 h.", "r²SCAN+U single point, 2 runs (100 atoms, 60 k-points, spin-polarised, cell with vacuum): 21 to 29 min each on 32 vCPUs (Intel Xeon).", "r²SCAN+U relaxation in a fixed cell, 12 runs (spin-polarised, cell with vacuum): from 2.2 min (60 atoms, 6 k-points, 10 steps) to 53 min (100 atoms, 28 k-points, 18 steps) on 16 vCPUs (Intel Xeon), summing to 2.7 h.", "HSE06 single point (20 atoms, 32 k-points, spin-polarised): 62 s on 16 vCPUs (AMD EPYC).", "r²SCAN+U single point with band energies, 3 runs (spin-polarised): from 17 s (20 atoms, 32 k-points, bands at 1 k-point) to 26 min (100 atoms, 60 k-points, bands at 22 k-points, cell with vacuum) on 16 vCPUs (Intel Xeon), summing to 47 min.", "HSE06 single point, 4 runs (60 atoms, 12 k-points, spin-polarised, cell with vacuum): 11 to 25 min each on 16 vCPUs, summing to 67 min.", "Together these used 198 vCPU-hours.", "These runs were for 6 cuts of its faces together."]}}